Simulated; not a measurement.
{"formula": "ZnO", "space_group": "P6_3mc", "property": "large polarons", "method": {"name": "r²SCAN, by Fröhlich's model and Feynman's solution of it, from the band masses, the Born charges and the vibrations at Γ", "program": "dft", "known_error": "In our tests on six simple semiconductors and halides, the electrons' coupling lay within 20% of the value that follows from measurements in five (listed by Devreese, arXiv:cond-mat/0004497) and was half of it in CuCl (whose measured phonon we took from memory), and holes, edges of d or f bands and compounds of Pb, Bi or Po weren't tested."}, "notes": ["Masses are in electron masses, at the polar phonons' energy from each band edge, and α is the Fröhlich coupling. The model leaves out short-range forces, which can trap a carrier whatever its α.", "The remaining notes are on the crystal's structure and ground state.", "A crystal with this formula and space group has been made, but this one began from another, predicted structure, and needn't have the same arrangement of atoms.", "The gap of an oxide of Zn, Cd, In or tetravalent Sn in r²SCAN is often half the real one."], "caution": "Some of these results are doubtful; see the notes after them.", "values": {"electron_frohlich_coupling": 0.7, "electron_polaron_binding_meV": 49, "electron_polaron_mass_m_e": 0.22, "hole_frohlich_coupling": 2.22, "hole_polaron_binding_meV": 159, "hole_polaron_mass_m_e": null, "mean_longitudinal_polar_phonon_meV": 69}, "structure": {"cell": {"a": 3.223, "c": 20.989}, "sites": [["Zn", "2a", 0, 0, 0], ["Zn", "2b", "1/3", "2/3", 0.1251], ["Zn", "2b", "1/3", "2/3", 0.3749], ["Zn", "2b", "1/3", "2/3", 0.7501], ["O", "2a", 0, 0, 0.094], ["O", "2b", "1/3", "2/3", 0.2191], ["O", "2b", "1/3", "2/3", 0.469], ["O", "2b", "1/3", "2/3", 0.8439]], "relaxed_in": "r²SCAN", "starting_structure": "a calculated one from the Open Quantum Materials Database"}, "ground_state": {"method": "r²SCAN", "program": "dft", "energy_above_hull_meV_per_atom": 7, "magnetic_order": "none"}, "notes_on_the_results": {"notes": ["ε∞ is 4.48 and ε₀ is 9.23, and 1/ε∞ − 1/ε₀, as a mean over directions, is 0.115. The longitudinal polar modes that screen most lie at about 69 meV.", "Electrons, at Γ: the conductivity mass is 0.20, and α uses ⟨√m⟩² = 0.19. Summed over the polar modes, α is 0.70, and with a mean phonon of 69 meV the length √(ħ/2mω) is 17.0 Å. The polaron is bound by 49.0 meV, and its mass is 0.22.", "Holes, at Γ: the conductivity mass is 2.4, and α uses ⟨√m⟩² = 1.9, over 3 bands. Summed over the polar modes, α is 2.22, and with a mean phonon of 69 meV the length √(ħ/2mω) is 5.4 Å. The polaron is bound by 159 meV, and its mass is 3.8. The bands' mixing, which is left out, would make the polaron heavier. By direction and band, the masses run from about 0.30 to 4.0 or more, so one mass stands for them only roughly. So heavy a carrier, with so short a length, may really be a small polaron, which this model doesn't describe. The band is no ellipsoid, and by a rough estimate its warping could change the polaron's mass by over a fifth. So the polaron's mass counts as no value.", "Each band within 0.12 eV of an edge is calculated out to 0.4 Å⁻¹ from it, and interpolated smoothly between the calculated directions. The conductivity mass is from the carriers' mean squared speed in those bands, by Boltzmann's weights. Their kT is set to two fifths of the phonons' energy, so that a parabolic band's current would be carried at that energy.", "For the coupling and the range of masses, a band is taken as a parabola in each direction, which understates α and the polaron's mass where it flattens further out. Where it doesn't reach the phonons' energy, the parabola is fitted where it comes nearest to that, and is rough. In the coupling, a split-off band counts by its Boltzmann factor at 300 K, or is left out if it's over 0.04 eV away and flat in some direction. A polaron's mass is the conductivity mass times the factor that Feynman's whole solution gives for the ellipsoid that best fits its band.", "With so narrow a calculated gap, ε∞ and a light band's mass can be far off, and the polarons' values with them.", "The remaining notes are on the crystal's structure and ground state.", "The crystal lies 7 meV per atom above another structure of this formula, a measured one (COD 2300450) in space group P6_3mc too but with its atoms arranged differently."]}, "run_times": {"this_property": ["r²SCAN DFPT Γ-point phonons, permittivity and Born charges with their ground state (16 atoms, 200 k-points, further k-points of its own for the field's response): 96 s on 16 vCPUs (AMD EPYC).", "r²SCAN single point with band energies, 2 runs (16 atoms, 98 k-points): 21 s (bands at 42 k-points) and 40 s (bands at 169 k-points) on 4 vCPUs.", "Together these used 30 vCPU-minutes."]}}